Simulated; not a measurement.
{"formula": "Y6SeO12", "space_group": "R-3", "property": "point defect", "of": {"defect": "O vacancy", "site": ["O", "18f", 0.0436, 0.1772, 0.8925]}, "method": {"name": "DD-RSH-CAM supercell at one k-point, with the atoms held where r²SCAN left them after a search in PBEsol, and corrected for its size", "program": "VASP 6.6.1, with our DFT code for the band gap and the permittivities, and pydefect 0.10.1 for the correction", "known_error": "Seven anion vacancies' levels were 0.2 eV from measured ones on average."}, "notes": ["In our tests on nine oxides of Zn, Cd or main-group metals, DD-RSH-CAM's gap was always wider than the measured one, by 0.7 eV on average. So this gap may be too wide, and levels may lie nearer one edge or both than is given.", "The remaining notes are on the crystal's structure and ground state.", "The gap in r²SCAN is typically 20 to 30% too narrow, by our tests."], "caution": "Some of these results are doubtful; see the notes after them.", "values": {"host_band_gap_eV": 5.42, "stable_charges": [2, 0], "further_charges_may_be_stable": true, "transition_levels": [{"charges": "+2/0", "above_valence_band_eV": 2.99, "below_conduction_band_eV": 2.44}]}, "structure": {"cell": {"a": 9.664, "c": 9.29}, "sites": [["Y", "18f", 0.045, 0.2554, 0.6456], ["Se", "3a", 0, 0, 0], ["O", "18f", 0.0337, 0.2266, 0.4033], ["O", "18f", 0.0436, 0.1772, 0.8925]], "relaxed_in": "r²SCAN", "starting_structure": "a guess, made by putting other elements into another crystal's structure, and relaxing or resizing it with learned potentials"}, "ground_state": {"method": "r²SCAN", "program": "our DFT code", "energy_above_hull_meV_per_atom": 8, "magnetic_order": "none"}, "notes_on_the_results": {"notes": ["Charges from +2 to 0 were calculated, in a supercell of 76 atoms whose images lie 9.7 Å apart. There, at one mean-value k-point, away from Γ, VASP relaxed six defect structures with PBEsol, and then, with r²SCAN, the best at each charge that the defect held. A relaxation stops, often at its first step in the second functional, once it is predicted to gain under 4 meV more in the first or 8 meV in the second, and that gain is counted. One that runs out of steps may have up to 50 meV left. The size correction (after Kumagai and Oba) uses a static permittivity of 14.3 to 15.6 by axis. Of two sites it is on the one that is lowest at a charge of +2, by 0.07 eV in PBEsol. Its other charges were started only there, and on another site its levels may differ.", "VASP then ran DD-RSH-CAM on three of the defect's structures and on the perfect cell, with the atoms held. Those are the states that were stable in r²SCAN or might become so, and the hybrid hasn't tested any other charge. The valence-band top is the perfect cell's highest level, moved by r²SCAN's step from its k-point to the true top, and the gap of 5.4 eV is DD-RSH-CAM's by our DFT code. DD-RSH-CAM's share of exact exchange falls from 100% at short range to 25% at long range, which is the inverse of the crystal's electronic permittivity, and is half way between at 0.3 Å.", "As the Fermi level rises through the gap, the defect's charge goes from +2 to 0. (+2/0) lies 2.99 eV above the valence-band top and 2.44 eV below the conduction-band bottom. It takes more than one electron at once, but there the charge +1 lies 0.09 eV higher, so near that a negative U isn't shown. No negative state was found to be stable in the gap.", "Counting from the valence-band top, the study from r²SCAN's energies, in HSE06's gap of 3.9 eV, has (+2/+1) at 1.78 eV; (+1/0) at 1.79 eV. That puts (+2/+1) 2.14 eV and (+1/0) 2.13 eV below HSE06's conduction-band bottom.", "At a charge of +2, its nearest Se (at first 1.84 Å away) moves about 0.25 Å outwards. At a charge of 0, its nearest Se (at first 1.84 Å away) moves by under 0.05 Å on average.", "At a charge of +1, DD-RSH-CAM leaves a force of 1.4 eV/Å, net of any in the perfect cell, on an atom of a localised state that misses being stable by 0.09 eV, so that state might gain up to some tenths of an eV by relaxing.", "No run was made at a negative charge, since the search stops where PBEsol shows no level of the defect's own for more electrons, so such a state isn't ruled out."]}, "run_times": {"this_property": ["Our DFT code, r²SCAN DFPT permittivity and Born charges with their ground state (19 atoms, 81 k-points, further k-points of its own for the field's response): 16 s on 16 vCPUs (AMD EPYC).", "Our DFT code, RPA@r²SCAN dielectric matrix at one q-point with its ground state (19 atoms, 4 k-points, 1,045 empty bands, 150 eV screening cutoff): 25 s on 16 vCPUs (Intel Xeon).", "Our DFT code, DD-RSH-CAM single point (19 atoms, 54 k-points): 1.8 min on 16 vCPUs (Intel Xeon).", "Our DFT code, DD-RSH-CAM's screened stand-in single point with band energies (19 atoms, 54 k-points, bands at 1 k-point): 55 s on 16 vCPUs (AMD EPYC).", "Our DFT code, r²SCAN single point (19 atoms, 54 k-points): 7 s on 4 vCPUs (Intel Xeon).", "Our DFT code, HSE06 single point with band energies (19 atoms, 54 k-points, bands at 1 k-point): 68 s on 16 vCPUs (Intel Xeon).", "Our DFT code, r²SCAN single point with band energies (19 atoms, 100 k-points, bands at 4 k-points): 12 s on 4 vCPUs (Intel Xeon).", "Our DFT code, r²SCAN DFPT Γ-point phonons, permittivity and Born charges with their ground state (19 atoms, 81 k-points, further k-points of its own for the field's response): 54 s on 16 vCPUs (AMD EPYC).", "pydefect, finite-size charge corrections, 9 runs: 2 to 3 s each on 4 vCPUs, summing to 23 s.", "Its runs, timed or not, include those on the perfect crystal, and the semilocal search for the defect's structures."]}}